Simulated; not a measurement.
{"formula": "YMg4In2", "space_group": "P4_2/mnm", "property": "optical response and colour of a metal", "method": {"name": "r²SCAN", "program": "dft", "known_error": "In our tests on 21 metals, its reflectance near 633 nm missed the measured one by 4 percentage points in the median, but by 19 to 28 in copper, TiN and AuAl₂, and in an earlier test by 38 in VN."}, "notes": ["The spectrum is that of independent particles, without local fields or spin–orbit coupling. The free electrons' damping isn't calculated, but taken as 0.1 eV. The transitions between bands are smeared by 0.1 eV, and their lifetimes, which would smooth peaks and dips, are left out.", "A reflectance is a flat surface's at normal incidence, and the colour is that of its mirror reflection in daylight. They and ε are means over polarisations. The film is free-standing and has that mean ε, and the sunlight is AM1.5G. The sphere is far smaller than the wavelength, and a value for a range is a mean over photon energy. The dip is the lowest clear local minimum from 390 to 750 nm, and its place is only rough.", "The lowest plasmon is taken as the first energy at which ε₁ rises through zero with an ε₂ under 2, or under 5 if that zero is sharp. The strongest peak of energy loss can lie far higher. Over 8 eV ε₁ often grazes zero, so the plasmon can be many eV wide, and another zero could have counted. Its energy hasn't been tested against measurement."], "values": {"unscreened_plasma_energy_of_free_electrons_eV": 3.73, "polarisation_of_plasmon_and_onset": "none, as they are those of the mean ε", "lowest_plasmon_eV": 11.64, "interband_onset_eV": null, "reflectance_percent": {"450 nm": 60, "550 nm": 63, "633 nm": 65, "650 nm": 65}, "permittivity_at_633_nm": {"ε1": -9.0, "ε2": 26}, "dip_in_reflectance": {"wavelength_nm": 460, "reflectance_percent": 59}, "interband_ε2": {"0.5 eV": 72, "0.75 eV": 49, "1 eV": 36, "1.25 eV": 30, "1.5 eV": 30, "2 eV": 24, "3 eV": 15, "5 eV": 3.5}, "plasmonic_quality_−ε1/ε2_at_633_nm": 0.35, "colour_CIELAB": {"L*": 84, "a*": 0, "b*": 2, "C*": 2}, "sunlight_absorbed_by_an_opaque_piece_percent": 35, "daylight_through_a_10_nm_film_percent": 20, "width_of_hyperbolic_range_eV": 0.0, "absorption_of_a_small_sphere_in_water_um2_per_um3": {"400 to 700 nm": 13, "700 to 1350 nm": 4.6}, "mean_interband_ε2_from_800_to_2500_nm": 41}, "structure": {"cell": {"a": 8.52, "c": 4.639}, "sites": [["Y", "2a", 0, 0, 0], ["Mg", "8i", 0.1514, 0.602, 0], ["In", "4f", 0.2987, 0.2987, 0]], "relaxed_in": "r²SCAN", "starting_structure": "a guess, made by putting other elements into a known structure and scaling its cell"}, "ground_state": {"method": "r²SCAN", "program": "dft", "energy_above_hull_meV_per_atom": 59, "magnetic_order": "none"}, "notes_on_the_results": {"notes": ["The free electrons' plasma energy is 3.73 eV (3.7 across c and 3.8 along c). With the transitions between bands, the lowest plasmon lies at 11.64 eV, where the mean ε₁ rises through zero and ε₂, with the free electrons' part, is 0.13.", "The mean ε₂ of the transitions between bands is already over 1 at 0.3 eV, the lowest energy that is looked at, so no onset is given. A clear window, in which it stays under 1 just above the plasmon, is looked for only where the plasmon lies under 5 eV.", "The absorption of a small sphere of it in water has no strong, clear peak between 0.5 and 5 eV, but rises to 103 μm² per μm³ by 5 eV. The sphere's plasmon needs ε₁ near −3.5 and a small ε₂.", "From 1.46 eV to 1.67 eV, ε₁ is negative for one polarisation and positive for another. But to count as hyperbolic it has to be larger in size than ε₂ in both, and no such range is 0.05 eV wide. Within that stretch it comes nearest at 1.56 eV, where ε is −6.7 + 32i across c and 2.5 + 28i along c."]}, "run_times": {"this_property": ["r²SCAN single point with independent-particle optics (14 atoms, 180 k-points, 45-point k-mesh for the optics, 184 bands, k·p interpolation between the k-points): 89 s on 4 vCPUs (AMD EPYC)."]}}